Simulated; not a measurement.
{"formula": "BaCuScTe2Se", "space_group": "Cmcm", "property": "barrier to an ion's migration", "of": {"ion": "Cu", "charge": 1, "mechanism": "interstitial", "path": "the easiest that leads in all three directions"}, "method": {"name": "r²SCAN+rVV10 in a supercell, on paths from nudged elastic bands in the learned potential PET-MAD", "program": "The DFT code, with UPET 0.3.1 and ASE 3.30 for the paths", "known_error": "For insulators' own interstitials we have compared only four barriers with measurements, and plain r²SCAN was 0.2 to 0.4 eV too low for F in three fluorites, and 0.06 for Ag in AgBr; the highest of those barriers is about 1.0 eV."}, "notes": ["The barrier is the least energy, above the lowest form of one isolated interstitial, at which the hops that were found join into one network in three directions. The energy to make the interstitial, its binding to other defects, and zero-point motion are left out.", "The supercell has 72 atoms and repeats every 12.7 Å, with the crystal's lattice held. The interstitial is made by adding Cu⁺, against a uniform background charge, so no polaron goes with it.", "The potential's own figures, the hops' lengths, the neighbours at the saddle and the size corrections come from structures that the learned potential PET-MAD relaxed and DFT didn't. The potential was trained on r²SCAN, and has no notion of charge.", "Each energy has its own size correction, for the strain between the defect and its periodic copies, which the potential finds in a cell of 288 atoms.", "DFT starts each form from the potential's structure, and can relax it into another, so two forms with one energy in DFT may have become the same.", "The search follows a limited number of forms and hops, and can miss a lower path.", "Fixed settings of the search for hops, unless a run says otherwise: BFGS relaxes the defect's forms to 0.015 eV/Å or for 150 steps, whichever comes first. Each hop is first relaxed halfway along, in up to 5 of the roomiest ways past the atoms in between. Only hops that may bear on a barrier, and a few more, get a band, by one of those ways. Another way gets one only if its middle lies below that band's top, so a lower way can be missed. A band starts with 5 to 9 images between its ends, and has springs of 1 eV/Å² and the improved tangent. FIRE moves it to 0.3 eV/Å or for 25 steps, and then, with its top image climbing and looser limits for the others, to 0.04 eV/Å or for 80 steps. A band that passes a resting place is split there. A top image that hasn't settled is then moved on its own, by BFGS. A hop is given up if its ends relax to other places, if over 0.12 eV/Å is left on its top image, or if an atom jumps over 2.2 Å between images. In a larger cell BFGS relaxes each form and saddle to 0.01 eV/Å or for 110 steps, with a saddle kept from moving along its unstable mode, or along its band if none is found. It counts as lost there if its fastest atom's distance to one of its 4 nearest neighbours changes by over 0.3 Å. Any band still running 120 minutes into the search is stopped, and so is any relaxation at 180 minutes.", "Fixed settings of the denser bands in PET-MAD: up to 12 hops that still have no saddle, and may decide the easiest path or the barrier that was asked for, get such bands from two starts, and keep the lower. Those have 7 to 35 images between their ends, whatever number the run has set, and springs of 5 eV/Å². FIRE moves them whole for up to 250 steps, and only then do their top images climb, by BFGS. They are given up 220 minutes into the search, and in this potential the search's other two limits on time are 180 minutes longer than usual.", "Fixed settings of DFT's correction of a hop: it takes up to 10 quasi-Newton steps, which start from the potential's force constants and move no atom over 0.2 Å. They end once the next is predicted to change the energy by under 0.02 eV, or 0.06 after the last that is allowed, and that change is added. A saddle whose first forces reach 0.15 eV/Å (rms) is also tested by a step off it, if any step is left.", "The values leave out spin–orbit coupling.", "The remaining notes are on the crystal's structure and ground state.", "r²SCAN+rVV10 puts Cu's and Ag's filled d levels too high, so such a compound's gap is typically 0.6 to 1.1 eV too narrow, and can close.", "With spin–orbit coupling a gap in r²SCAN+rVV10 is usually too narrow, so it needn't be nearer the real one than the gap without."], "caution": "Some of these results are doubtful; see the notes after them.", "structure": {"cell": {"a": 4.225, "b": 14.522, "c": 10.556}, "sites": [["Ba", "4c", 0, 0.2656, 0.25], ["Cu", "4c", 0, 0.5277, 0.25], ["Sc", "4a", 0, 0, 0], ["Te", "8f", 0, 0.3652, 0.5535], ["Se", "4c", 0, 0.9393, 0.25]], "relaxed_in": "r²SCAN+rVV10", "starting_structure": "a calculated one from the Open Quantum Materials Database"}, "values": {"barrier_in_all_three_directions_eV": 1.21, "hops_calculated_in_DFT": [{"between": "form A and form A", "length_Å": 3.1, "saddle_above_the_lowest_form_eV": 1.01}, {"between": "form A and form C", "atoms_move_by_Å": [3.15, 1.1], "saddle_above_the_lowest_form_eV": 1.06}, {"between": "form A and form B", "atoms_move_in_step": false, "atoms_move_by_Å": [3.21, 1.43], "saddle_above_the_lowest_form_eV": 1.06}, {"between": "form A and form C", "atoms_move_by_Å": [2.98, 1.1], "saddle_above_the_lowest_form_eV": 1.06}, {"between": "form A and form C", "atoms_move_in_step": false, "atoms_move_by_Å": [3.93, 1.56], "saddle_above_the_lowest_form_eV": 1.21}, {"between": "form A and form D", "atoms_move_in_step": false, "atoms_move_by_Å": [3.6, 0.95], "saddle_above_the_lowest_form_eV": 1.21}, {"between": "form A and form C", "atoms_move_in_step": false, "atoms_move_by_Å": [3.64, 1.56], "saddle_above_the_lowest_form_eV": 1.21}, {"between": "form C and form C", "atoms_move_by_Å": [3.16, 1.1, 1.1], "saddle_above_the_lowest_form_eV": 1.42}, {"between": "form B and form B", "atoms_move_by_Å": [2.98, 1.43, 1.43], "saddle_above_the_lowest_form_eV": 1.42}, {"between": "form B and form C", "atoms_move_by_Å": [3.06, 1.43, 1.1], "saddle_above_the_lowest_form_eV": 1.42}, {"between": "form C and form C", "atoms_move_by_Å": [3.15, 1.1, 1.1], "saddle_above_the_lowest_form_eV": 1.42}], "energy_above_the_lowest_form_eV": {"form B": 0.0, "form A": 0.0}, "neighbours_of_the_ion_that_moves_farthest": {"at_the_limiting_saddle": "2 Te at 2.40 Å and 1 Sc at 2.53 Å", "nearest_other_atom_there": "Ba at 2.96 Å", "nearest_Te_there_had_they_not_moved": "2.13 to 2.17 Å"}, "size_correction_in_the_barrier_eV": 0.01, "by_the_learned_potential_alone": {"barrier_in_all_three_directions_eV": 1.22, "energies_along_the_limiting_hop_without_size_correction_eV": [0.0, 0.52, 1.22, 0.97, 0.67, 0.54, 0.53, 0.61, 0.42, 0.33], "limiting_hop_bows_by_Å": 0.9}}, "ground_state": {"method": "r²SCAN+rVV10", "program": "dft", "energy_above_hull_meV_per_atom": 4, "magnetic_order": "none"}, "notes_on_the_results": {"notes": ["As the potential relaxes it, without DFT, the interstitial can rest in several forms. Form A is at (0.50, 0.32, 0.05), with 3 Te at 2.55 to 2.62 Å, 1 Se at 2.59 Å and 1 Sc at 2.80 Å. Form B, which is 0.09 eV higher, is a pair of Cu atoms 2.40 Å apart, in place of one on a site of Cu. Form C, which is 0.33 eV higher, is a pair of Cu atoms 2.35 Å apart, in place of one on a site of Cu. Form D, which is 0.47 eV higher, is a pair of Cu atoms 2.42 Å apart, in place of one on a site of Cu.", "The potential's figures are counted from its own lowest form, which it puts 0.09 eV below the one that is lowest in r²SCAN+rVV10.", "For the lowest interstitial, the limiting saddle, the other form and the other saddles, DFT's energy is that of a structure which the potential relaxed and DFT didn't, since DFT's forces on it were already small.", "In the potential, and before any correction for the cell's size, the limiting hop has a resting place on the way, 0.69 eV below the saddle.", "On the potential's interstitial and saddle, r²SCAN+rVV10 found forces of 0.04 eV/Å (rms), for which the change from relaxing, under 0.02 eV, was only estimated.", "Of 40 candidate hops, the potential has a finished band for 33. The search dropped 5 of the 40 beforehand, for lying over about 5 eV halfway or for sliding to another resting place. With no correction for the cell's size, it has the limiting hop's top at 1.22 eV. The lowest hops that this calculation left to the potential are one from form B to form C, of 1.94 Å along ⟨211⟩, with its top at 0.48 eV; one from form D to form D, in which 3 atoms move together, by 1.87, 1.64 and 0.95 Å, at 0.56 eV; one from form C to form D, of 1.93 Å, at 0.61 eV. Those with no finished band include one from form A to form C, in which 2 atoms move, by 4.18 and 1.56 Å, whose roughly relaxed middle lies at 1.66 eV.", "The easiest path, which crosses the crystal along a, takes 0.51 eV, by a calculation that rests partly on structures which only the potential relaxed.", "In the supercell the potential has 0.56 eV for the saddle that limits its own easiest path, and on the same structures, with no atom moved, a second potential, PET-OMat, has 0.49 eV."]}, "run_times": {"this_property": ["The learned potential PET-MAD, relaxations and nudged elastic bands for an interstitial's hops, then single points of the smaller cell in PET-OMat (73 atoms, at least 33 paths, minima and saddles relaxed again with 289 atoms): 79 min on 16 vCPUs (AMD EPYC).", "The learned potential PET-MAD, finite-difference Hessian to precondition DFT's steps, 13 runs (73 atoms): 51 to 69 s each on 4 vCPUs (AMD EPYC), summing to 12 min.", "r²SCAN+rVV10 single point, 13 runs (73 atoms, 4 k-points, charged cell): 16 to 39 s each on 16 vCPUs (AMD EPYC), summing to 6.2 min.", "Together these used 23 vCPU-hours."]}}